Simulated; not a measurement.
{"formula": "Ni2Pt", "space_group": "Pnma", "property": "plasma frequency and Fermi velocity", "method": {"name": "r²SCAN", "program": "The DFT code and BoltzTraP2 26.3.1", "known_error": "In our tests on 28 metals, its plasma frequencies missed the measured ones by 13% in the median and were mostly too high, most of all in the magnets Fe and FeSn, at 1.7 and 2.6 times the measured."}, "notes": ["BoltzTraP2 interpolated the bands from 598 irreducible k-points. The sums over the Fermi surface are at 300 K, without spin–orbit coupling. The plasma frequency is Drude's, unscreened. All electrons are taken to have one mean free path λ, which isn't calculated. Correlations that make electrons heavier are left out.", "These are the figures of the magnetic order that is given, and can change much with that order.", "The remaining notes are on the crystal's structure and ground state.", "r²SCAN can give a metal moments that are too large, or that the real one lacks, and can choose the wrong order."], "structure": {"cell": {"a": 5.182, "b": 2.656, "c": 10.896}, "sites": [["Ni", "4c", 0.1163, 0.25, 0.2506], ["Ni", "4c", 0.1318, 0.25, 0.5881], ["Pt", "4c", 0.1395, 0.25, 0.9114]], "relaxed_in": "r²SCAN", "starting_structure": "a calculated one from the Alexandria database"}, "values": {"plasma_frequency_eV": 5.44, "rms_fermi_velocity_1e5_m_per_s": 4.56, "resistivity_times_mean_free_path_1e-16_ohm_m2": 9.26, "lowest_plasma_frequency_eV": 4.63, "highest_plasma_frequency_eV": 6.67, "resistivity_times_mean_free_path_along_best_axis_1e-16_ohm_m2": 6.1, "resistivity_times_mean_free_path_along_worst_axis_1e-16_ohm_m2": 13.4, "spin_polarisation_of_current_percent": 39}, "ground_state": {"method": "r²SCAN", "program": "dft", "energy_above_hull_meV_per_atom": 23, "magnetic_order": "ferromagnetic"}, "notes_on_the_results": {"notes": ["The plasma frequency is 6.67 eV along b, 4.79 along a and 4.63 along c, with a root mean square of 5.44.", "The resistivity times λ is 6.10 × 10⁻¹⁶ Ω m² along b, 11.7 along a and 13.4 along c, with a harmonic mean of 9.26.", "The mean plasma frequency is 4.54 eV for the majority spin and 3.00 eV for the minority spin, which add in squares. In these sums the two spins have 0.15 and 0.53 states per eV and atom, with root-mean-square velocities of 8.15 and 2.84 × 10⁵ m/s. With one relaxation time, the current's spin polarisation is 39%, in favour of the majority spin.", "The remaining notes are on the crystal's structure and ground state.", "Another structure of this formula, one from Alexandria in space group Cmcm, lies 17 meV per atom below the crystal."]}, "run_times": {"this_property": ["r²SCAN single point with band energies, 6 runs (12 atoms, 588 k-points, spin-polarised): from 42 s (bands at 98 k-points) to 2.0 min (bands at 320 k-points) on 16 vCPUs (Intel Xeon), summing to 6.8 min.", "BoltzTraP2, band interpolation and Boltzmann transport, 3 runs (12 atoms): from 27 s (29 bands, 598 irreducible k-points) to 52 s (28 bands, 98 irreducible k-points) on 4 vCPUs (AMD EPYC), summing to 2.0 min.", "Together these used 2.0 vCPU-hours."]}}